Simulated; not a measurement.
{"formula": "Zr5Sn4", "space_group": "P6_3/mcm", "property": "orbital make-up of the electronic states", "method": {"name": "r²SCAN, with Löwdin's projections of the states", "program": "our DFT code", "known_error": "In our tests on 61 crystals, our DFT code and VASP agreed within 0.05 eV on a centre and 1 point on a share nine times in ten, but another choice of orbitals often changes a share by 10 to 60% of itself, and typically moves a centre by 0.1 eV, or by 0.3 for an early metal's d and 0.7 for a metal's p."}, "notes": ["Our DFT code projects the states on free atoms' orbitals, made orthogonal by Löwdin's method, and our own script averages over energy, so counts and shares are approximate.", "A shell's centre is the mean energy of the middle 80% of its filled states, over all its element's atoms, and its marks are the means around their 10% and 90% points. Its count includes its share of the bonds, so a formally empty shell has one too.", "Energies are from the Fermi level, and states are counted down to −17 eV. A shell may have gaps between its marks, so its centre is a mean and needn't be a level. Weight in a distant band can pull a mark far out, and the centre too.", "Densities of states are of both spins, and are converged to about 5%, except beside narrow peaks and in dips. Those at the Fermi level are averaged over about 0.1 eV, so beside a steep edge they take in its tail.", "The rest of the states lies in shells that aren't named, such as most elements' outer s, or in no orbital, as between the atoms. Most metals' empty p shells aren't projected on, so their neighbours' counts and shares take in part of that weight.", "These states are calculated without spin–orbit coupling, which would split Sn 5p."], "caution": "The crystal's structure or ground state is in some doubt; see the notes after the results.", "values": {"filled_shells": {"Zr 4d": {"electrons_per_atom": 3.2, "centre_eV": -1.68, "lower_mark_eV": -5.2, "upper_mark_eV": -0.3}, "Sn 5s": {"electrons_per_atom": 1.3, "centre_eV": -7.74, "lower_mark_eV": -9.3, "upper_mark_eV": -4.9}, "Sn 5p": {"electrons_per_atom": 2.9, "centre_eV": -2.66, "lower_mark_eV": -5.2, "upper_mark_eV": -0.9}}, "states_at_the_fermi_level_per_eV_per_atom": 0.48, "mean_states_per_eV_per_atom_in_ranges_from_the_fermi_level": {"−1.5 to 0 eV": 0.8, "−0.3 to 0 eV": 0.6, "0 to 0.3 eV": 0.42, "0 to 1.5 eV": 0.51}, "shares_at_the_fermi_level_percent": {"Zr 4d": 82, "Sn 5p": 13, "Sn 5s": 1, "the rest": 5}, "states_at_the_fermi_level_per_eV_per_atom_of_its_element": {"Zr 4d": 0.7, "Sn 5s": 0.01, "Sn 5p": 0.14}}, "structure": {"cell": {"a": 8.825, "c": 5.957}, "sites": [["Zr", "4d", "1/3", "2/3", 0], ["Zr", "6g", 0.2796, 0, 0.25], ["Sn", "2b", 0, 0, 0], ["Sn", "6g", 0.6126, 0, 0.25]], "relaxed_in": "r²SCAN", "starting_structure": "a calculated one from the Materials Project"}, "ground_state": {"method": "r²SCAN", "program": "our DFT code", "energy_above_hull_meV_per_atom": 0, "magnetic_order": "none"}, "notes_on_the_results": {"notes": ["Within 1.5 eV of the Fermi level the density of states, per eV and atom and averaged over about 0.1 eV, is highest (1.17) at −0.75 eV. It stays above half of that from −1.28 to −0.12 eV. Within 1.5 eV of the Fermi level it is lowest (0.29) at +0.50 eV.", "The remaining notes are on the crystal's structure and ground state.", "Learned potentials relaxed some other structures of this formula and put them higher, and DFT didn't calculate them, so one may still be lower."]}, "run_times": {"this_property": ["Our DFT code, r²SCAN single point with density of states (18 atoms, 150 k-points, 891-point k-mesh for the density of states): 44 s on 16 vCPUs (AMD EPYC)."]}}